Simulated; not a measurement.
{"formula": "BaWF5", "space_group": "C2/c", "property": "magnetic ordering temperature, exchange couplings and magnons", "method": {"name": "r²SCAN+U (U = 3 eV on W) fit to collinear orders' energies, with a classical Monte Carlo", "program": "The DFT code and UppASD 6.0.2", "known_error": "On oxides and fluorides with a U it was mostly too low, and came within a quarter of the measured ordering temperature for 7 of 9 in our first test but only 1 of 11 in a second, where it gave 0.1 to 2 times the measured one, and it was far too high for a ferromagnetic iodide."}, "notes": ["These values belong to the calculated collinear order, which may well not be the real one, and another order would have others.", "The couplings are from the energies of collinear orders, with the relaxed crystal held. 15 runs were made, in cells of up to 28 atoms. The k-meshes have 16 to 45 points.", "The model leaves out anisotropy, which can hold a collinear order against a small gain.", "The Curie–Weiss temperature is much rougher than an ordering temperature, and can have the wrong sign where couplings compete.", "A coupling's neighbours are the number of such pairs that an atom of its first site has, on average.", "With the same couplings, quantum spins S would have mean-field and Curie–Weiss temperatures (S + 1)/S times as large as these classical ones.", "With a U the couplings and magnons may still be too strong. Classical spins order too low, which can hide that in the temperature.", "The values leave out spin–orbit coupling.", "The remaining notes are on the crystal's structure and ground state.", "The gap in r²SCAN+U may be too narrow, but a U on Mo or W can also open a gap in a crystal that is really a metal.", "The magnetic orders were compared without spin–orbit coupling, which is strong on W, and can change which is lowest.", "r²SCAN+U can choose the wrong magnetic order, or give one to a crystal that really has none."], "caution": "Some of these results are doubtful; see the notes after them.", "values": {"neel_temperature_K": null, "mean_field_temperature_K": null, "curie_weiss_temperature_K": -18, "model_keeps_the_order": false, "magnon_bandwidth_meV": null, "mean_spins_with_what_they_induce_μB": {"W": 3.0}, "chief_couplings": [{"pair": "W–W", "distance_Å": 4.13, "neighbours": 2, "spins": "opposed", "J_meV": -2.48}, {"pair": "W–W", "distance_Å": 6.19, "neighbours": 4, "spins": "opposed", "J_meV": 0.02}, {"pair": "W–W", "distance_Å": 6.22, "neighbours": 2, "spins": "parallel", "J_meV": 0.02}, {"pair": "W–W", "distance_Å": 6.22, "neighbours": 2, "spins": "parallel", "J_meV": 0.01}, {"pair": "W–W", "distance_Å": 7.32, "neighbours": 2, "spins": "parallel", "J_meV": 0.0}, {"pair": "W–W", "distance_Å": 8.26, "neighbours": 2, "spins": "parallel", "J_meV": 0.03}]}, "structure": {"cell": {"a": 10.052, "b": 7.317, "c": 8.261, "beta": 114.71}, "sites": [["Ba", "4e", 0, 0.4583, 0.25], ["W", "4a", 0, 0, 0], ["F", "4e", 0, 0.0737, 0.25], ["F", "8f", 0.0097, 0.2822, 0.9743], ["F", "8f", 0.2232, 0.0234, 0.6134]], "relaxed_in": "r²SCAN+U (U = 3 eV on W)", "starting_structure": "a calculated one from the Alexandria database"}, "ground_state": {"method": "r²SCAN+U", "program": "dft", "energy_above_hull_meV_per_atom": 109, "magnetic_order": "antiferromagnetic"}, "notes_on_the_results": {"notes": ["They are fitted to E = −Σ J e·e over pairs of unit vectors, so a positive J favours parallel spins. There are 6 couplings, out to 8.3 Å, which take in those of longer bonds. The fit misses the energies by 0.00 meV per spin, where those energies span 5.1 meV per spin.", "All of one atom's couplings add up to: W +4.99 meV. In such a sum each counts as positive where it favours this order. In the model, parallel spins lie 4.9 meV per spin above this order, with the structure held.", "Cooled in UppASD, the model ends in another collinear order, 0.04 meV per spin below this order. That gain is 1.8% of the cooled state's energy. In that state the W–W pairs at 6.19 Å that are opposed in this order have a mean cosine of +1.00, and the W–W pairs at 6.22 Å that are parallel in this order have a mean cosine of −1.00.", "In a classical Monte Carlo (UppASD) the cooled state orders at 2.8 K, against 20 K in mean field. Since that state isn't the collinear order that was calculated, neither of its temperatures is given as a value. Its couplings of over a twentieth of the strongest join the spins only into chains. The Monte Carlo's figure then rests on what little holds the order together, and on the shape of the sample that was simulated, so it isn't given as a value. Whether and where the real crystal orders would also depend on quantum fluctuations and on the anisotropy, which is left out.", "The remaining notes are on the crystal's structure and ground state.", "Another structure of this formula, one built by analogy with a form of BaCrF₅, in space group P2_12_12_1, lies 48 meV per atom below the crystal.", "The lowest calculated mixture of competing phases rests on the fitted energy of W, with which that metal's compounds are usually off by 0.1 eV for each of its atoms, and seldom by over 0.3. Alloys and other metal-rich compounds of W are left out in r²SCAN+U, and one of them might lower the mixture."]}, "run_times": {"this_property": ["r²SCAN+U single point, 14 runs (spin-polarised): from 9 s (14 atoms, 45 k-points) to 17 s (28 atoms, 24 k-points) on 16 vCPUs (AMD EPYC), summing to 3.0 min.", "r²SCAN+U single point (14 atoms, 45 k-points, spin-polarised): 20 s on 4 vCPUs (AMD EPYC).", "UppASD, classical Heisenberg Monte Carlo temperature scan with the model's ground state (2 spins and 14 couplings per cell, supercells of some thousands of spins): 25 s on 16 vCPUs (Intel Xeon).", "Together these used 57 vCPU-minutes."]}}